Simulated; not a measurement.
{"formula": "Sb2S", "space_group": "P-3m1", "property": "surface energy and work function", "of": {"face": "(0 0 0 1)", "termination": "Sb, with Sb at 1.60 Å and S at 4.17 Å beneath it as cut"}, "method": {"name": "r²SCAN+rVV10 on a slab", "program": "dft", "known_error": "In our r²SCAN tests, work functions were 0.2 eV too low on average and up to 0.7 (37 faces of 16 crystals), and five elements' mean surface energies within 21% of measurement; compounds' are untested."}, "notes": ["The surface stress is rough: in our test on one face of a metal, it went from 0.8 to 1.9 N/m with the mesh and the thickness.", "Layers, chains or molecules can stay where the learned potential left them, with forces under the limit, so the outer atoms' moves are unsure.", "The cut breaks no bond between nearest neighbours.", "The slab is bare and stoichiometric. A learned potential (PET-OMat) chose its cut and starting positions, from which r²SCAN+rVV10 relaxed it. A reconstruction may have been missed, and no other thickness was tried.", "The values leave out spin–orbit coupling."], "caution": "The crystal's structure or ground state is in some doubt; see the notes after the results.", "values": {"surface_energy_J_per_m2": 0.24, "cleavage_energy_meV_per_A2": 29.5, "work_function_eV": 4.73, "tensile_surface_stress_averaged_over_directions_N_per_m": 1.0, "outer_atoms_move_out_from_slab_middle_A": {"Sb": 0.03}}, "structure": {"cell": {"a": 4.096, "c": 16.978}, "sites": [["Sb", "2c", 0, 0, 0.3291], ["Sb", "2d", "1/3", "2/3", 0.0988], ["Sb", "2d", "1/3", "2/3", 0.4234], ["S", "1a", 0, 0, 0], ["S", "2d", "1/3", "2/3", 0.8224]], "relaxed_in": "r²SCAN+rVV10", "starting_structure": "a calculated one from the Alexandria database", "slab": {"atoms": 9, "thickness_A": 17.0, "surface_cell": {"a": 4.1, "b": 4.1, "gamma": 120.0}}}, "ground_state": {"method": "r²SCAN+rVV10", "program": "dft", "energy_above_hull_meV_per_atom": 66, "magnetic_order": "none"}, "notes_on_the_results": {"notes": ["Another cut of this face gives 0.21 J/m², as the mean of its two sides.", "The remaining notes are on the crystal's structure and ground state.", "The ground state's bands, in r²SCAN+rVV10, touch or overlap only slightly, and that functional can close a real gap."]}, "run_times": {"this_property": ["The learned potential PET-OMat, first guess at the structure, which DFT may not use (9 atoms): 12 s on 4 vCPUs (Intel Xeon).", "The learned potential PET-OMat, screening and relaxations of candidate slabs (at most 128 atoms, 14 faces): 4.2 min on 16 vCPUs (Intel Xeon).", "r²SCAN+rVV10 relaxation in a fixed cell, 2 runs (9 atoms, 81 k-points, cell with vacuum): 6 s (6 steps) and 11 s (7 steps) on 16 vCPUs.", "r²SCAN+rVV10 single point, 2 runs (9 atoms, 196 k-points, cell with vacuum): 16 to 22 s each on 4 vCPUs (Intel Xeon).", "r²SCAN+rVV10 single point (9 atoms, 784 k-points): 8 s on 16 vCPUs (Intel Xeon).", "r²SCAN+rVV10 single point with band energies (9 atoms, 196 k-points, bands at 16 k-points, cell with vacuum): 13 s on 16 vCPUs (Intel Xeon).", "Together these used 81 vCPU-minutes.", "These runs were for 2 cuts of its faces together."]}}